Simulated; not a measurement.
{"what": "The least recoil energy that knocks Si off a surface, as in sputtering and in the ion step of plasma atomic layer etching", "surface": "a rearranged form of bare β-Si₃N₄(0001)", "kick": "It's given to the Si atom, 50° from the outward normal, towards one azimuth that was drawn at random from those with no atom straight ahead.", "series": "Other records change the material, its ending, the modifier, its coverage, the kicked atoms or the angle.", "method": "Born–Oppenheimer molecular dynamics in plane-wave PAW DFT, with r²SCAN in VASP, a cutoff of 400 eV and no dipole correction. It has Γ alone, Gaussian smearing of 0.08 eV, whose free energy it follows, and the PAW files H, N and Si.", "search": "The kicked atoms are given one common velocity, and the rest start still, at 0 K. Velocity Verlet moves them on VASP's forces, with no thermostat and a time step that keeps each move under about 0.1 Å. As bonds stretch, the electrons are solved again from spin-polarised starts, and a lower state is taken. A trial near the threshold then goes back to about where that state became the lower. The energy that it still gains is added to the outward motion of the kicked atoms and their ligands. A trial ends once the leading atom has turned back, or has come clear, with whatever it carries, by 2.5 Å more than the covalent radii's sum and at least 4 Å, or by 0.8 Å less once it's over the whole slab and pulled by under 0.2 eV/Å. One that does neither in 1.6 ps or 700 steps, or that nears the slab's next image, counts as not leaving. One that is clear counts as leaving if it has energy to spare. That is its kinetic energy along the normal, less the binding that remains and the numerical drift of the total energy, of which a hot molecule, or one with atoms that weren't kicked, is charged only its rise's share. The binding comes from the slab and the fragment calculated apart, each neutral and as it stands. Kicks are tried until one that takes it off and one that doesn't lie within 6%. That assumes that a stronger kick never does less, which can fail where the atom runs into others or can take them with it. Where that seemed likely, a weaker kick was tried too.", "limits": "This is one site and one direction, and counts only the first flight. What leaves is taken to be neutral, and the electrons stay in their lowest state that was found. Their total spin is free to change, which a real flight may be too quick for, and would then cost more. There are no vibrations, which would spread the threshold, and no spin–orbit coupling, which would lower it for a heavy open-shell atom. It isn't the ion energy at which sputtering begins, since an ion passes on only part of its energy, and that has to be turned outwards.", "check_against_measurements": "Three thresholds in r²SCAN were checked against electron-beam damage. A threshold's largest part is the energy to free an atom, which was checked by 24 elements' cohesive energies, without zero-point or spin–orbit terms. In r²SCAN those are a mean of 0.36 eV (6%) off, and the differences between elements 0.51 eV (25%), of which 94% have the right sign. The three thresholds meet the marks that were set beforehand, and those differences miss theirs, of 20%. Neither check has a surface of this sort, so it's unchecked.", "slab": "H₁₈N₆₀Si₄₅, over 150 Å². The slab was cut from the bulk crystal, with five atomic planes. Its lowest layers are held at the bulk's places, and their cut bonds are capped with H. Its top was annealed with the learned potential PET-MAD-S 1.6, and r²SCAN+rVV10 then chose among several forms. This is the cleaved face, whose threefold Si and twofold N atoms have states in the gap. The crystal's own narrow channels run straight through the slab, to its held back. All that, and any count in its name, describes the surface as it was first made. A further search with nothing added, on learned potentials and then in DFT, found a rearranged form, which is the start here. Its energy against the first, in eV a cell, is -1.51 in r²SCAN+rVV10, -1.93 in RPBE and -1.71 in rev-vdW-DF2. Back bonds broken: 3 Si–N. New ones: 9 Si–N. Pairs of tetrahedra that share an edge, which may be unusually reactive: 9, against 0 at first. A real surface needn't have this form. Its lattice is r²SCAN+rVV10's, from our DFT code. Its free atoms were relaxed in r²SCAN in VASP, to a largest force of 0.03 eV/Å.", "threshold_in_r²SCAN": {"eV": 22.0, "between_eV": [21.67, 22.33], "found": "as the middle of those two kicks, to within 1.5%", "the_Si_leaves_just_above_it_as": "SiN", "note": "After a kick of 21.67 eV, SiN turns back, with any bonds to the slab stretched far or broken. It then still has 1.5 eV of sideways motion, and wasn't followed further, so it might bounce off, and a kick under this threshold remove it in the end."}, "the_kicked_atoms": {"about": "In r²SCAN, before the kick. Bonds are judged by distance, up to 1.25 times the covalent radii's sum, but none is counted between a compound's cations, and only one for an H on a non-metal. Bader's charges scatter by about 0.1 e between like atoms.", "kicked_mass_Da": 28.1, "depth_of_the_Si_under_the_highest_atom_Å": 0.66, "bonds_to_the_rest_Å": {"Si–N": [1.63, 1.7, 1.76]}, "in_the_way": "Going straight, a kicked Si would pass 1.27 Å from N 116. They're 1.70 Å apart at rest, and their covalent radii sum to 1.82. So it probably has to squeeze past, and the threshold may not be a measure of its bonds alone.", "Bader_charges_e": {"the_kicked_Si": 2.9, "mean_of_the_atoms_that_hold_it": {"N": -2.22}}, "the_slab's_gap_on_these_k_points_eV": 3.23}, "frozen_removal_energy": {"about": "The energy to take the kicked atoms far away with every atom frozen, theirs and the slab's, as single points on the r²SCAN structure. The slab and the free atoms are each neutral, and each the lowest that a few starting spins led to. The other methods start from r²SCAN's electronic states, and only rVV10 has long-range dispersion. Nothing relaxes, so it's more than a desorption energy.", "eV": {"r²SCAN": 13.12, "r²SCAN+rVV10": 13.3, "PBEsol": 13.82, "RPBE": 12.21, "HSE06": 13.29}, "the_methods": "agree that it costs energy", "spread_eV": 1.62, "spread_%_of_r²SCAN's": 12.3, "moments_in_r²SCAN_μB": {"free Si": 2, "the slab that is left": 2.0}}, "trials_in_r²SCAN": [{"kick_eV": 18.42, "outcome": "the Si turned back", "after_fs": 126, "steps_calculated": 131, "highest_rise_Å": 3.85, "gained_by_changes_of_spin_state_eV": 0.11, "drift_of_the_total_energy_%_of_the_kick": 1.0}, {"kick_eV": 21.67, "outcome": "the Si turned back, while still moving fast sideways", "after_fs": 142, "steps_calculated": 112, "highest_rise_Å": 4.54, "gained_by_changes_of_spin_state_eV": 0.06, "drift_of_the_total_energy_%_of_the_kick": 0.3}, {"kick_eV": 22.33, "outcome": "SiN leaves", "after_fs": 119, "steps_calculated": 105, "highest_rise_Å": 4.94, "kinetic_energy_along_the_normal_eV": 0.75, "binding_that_remains_eV": 0.1, "spare_eV": 0.63, "gained_by_changes_of_spin_state_eV": 0.06, "drift_of_the_total_energy_%_of_the_kick": 0.2}, {"kick_eV": 23.01, "outcome": "SiN leaves", "after_fs": 99, "steps_calculated": 88, "highest_rise_Å": 4.64, "kinetic_energy_along_the_normal_eV": 1.28, "binding_that_remains_eV": 0.1, "spare_eV": 1.17, "gained_by_changes_of_spin_state_eV": 0.03, "drift_of_the_total_energy_%_of_the_kick": 0.1}, {"kick_eV": 29.36, "outcome": "Si leaves", "after_fs": 72, "steps_calculated": 79, "highest_rise_Å": 5.16, "kinetic_energy_along_the_normal_eV": 4.42, "binding_that_remains_eV": 0.14, "spare_eV": 4.2, "gained_by_changes_of_spin_state_eV": 0.11, "drift_of_the_total_energy_%_of_the_kick": 0.3}], "the_slowest_flight_that_left": {"about": "In r²SCAN, after the kick of 22.33 eV. The rise, the kinetic energy and the pull are along the normal, for the centre of mass of the kicked atoms with any ligands that hung on them, less any that have broken away. Their moment is that within the PAW spheres, which hold only part of it.", "columns": ["fs", "rise_Å", "kinetic_energy_eV", "the_cell's_potential_energy_eV", "pull_back_eV_per_Å", "moment_μB"], "rows": [[6.87, 0.53, 8.5, 4.24, -0.8, 0.0], [13.76, 1.07, 9.1, 5.16, -0.09, 0.19], [19.99, 1.55, 8.31, 6.27, 2.55, 0.04], [26.7, 2.04, 6.75, 7.92, 4.04, 0.01], [34.34, 2.51, 4.59, 9.78, 4.84, 0.05], [45.14, 3.02, 2.08, 11.45, 4.84, 0.09], [60.52, 3.54, 2.83, 12.39, -5.91, 0.01], [71.24, 4.01, 1.84, 13.45, 6.03, 0.0], [99.06, 4.5, 1.55, 15.44, -1.56, 0.09]], "hardest_pull_eV_per_Å": 6.2, "at_a_rise_of_Å": 4.17, "as_SiN_comes_clear": {"angle_from_the_normal_deg": 60, "kinetic_energy_of_its_sideways_motion_eV": 2.35, "kinetic_energy_of_its_rotation_and_vibration_eV": 0.61, "kinetic_energy_of_the_slab_eV": 3.49, "largest_move_of_an_atom_of_the_slab_Å": 0.94}}, "least_energy_of_a_particle_that_could_give_the_kick": {"about": "By the kinematics of one elastic head-on collision, from the r²SCAN threshold. They hold only for one direct hit from behind the atom, as by an electron that has crossed a thin foil, and aren't thresholds for a plasma's ions.", "an_ion_eV": {"He": 50.4, "Ne": 22.6, "Ar": 22.7, "Kr": 29.3, "Xe": 37.9}, "an_electron_keV": 230.0}, "tests_of_the_method": {"The frozen removal energy in r²SCAN on a shifted 2×2 mesh": {"eV": 13.12, "difference_eV": -0.01, "difference_%": 0.0}, "The frozen removal energy in r²SCAN with harder or semicore PAW files at 600 eV": {"eV": 13.15, "difference_eV": 0.03, "difference_%": 0.2}, "The whole search in PBEsol, on the slab relaxed in it at the same lattice": {"eV": 21.96, "difference_eV": -0.04, "difference_%": -0.2, "between_eV": [21.37, 22.55], "note": "The kicks that were tried don't resolve this difference."}, "The whole search in RPBE, on the slab relaxed in it at the same lattice": {"eV": 20.62, "difference_eV": -1.38, "difference_%": -6.3, "between_eV": [20.25, 20.99]}}, "structure": {"about": "In Å, with atoms counted from 0.", "cell": [[13.158, 0.0, 0.0], [-6.579, 11.395, 0.0], [0.0, 0.0, 21.5]], "symbols": ["Si", "Si", "Si", "Si", "Si", "Si", "Si", "Si", "Si", "N", "N", "N", "N", "N", "N", "N", "N", "N", "N", "N", "N", "Si", "Si", "Si", "Si", "Si", "Si", "Si", "Si", "Si", "N", "N", "N", "N", "N", "N", "N", "N", "N", "N", "N", "N", "H", "H", "H", "H", "H", "H", "H", "H", "H", "H", "H", "H", "H", "H", "H", "H", "H", "H", "Si", "Si", "Si", "Si", "Si", "Si", "Si", "Si", "Si", "N", "N", "N", "N", "N", "N", "N", "N", "N", "N", "N", "N", "Si", "Si", "Si", "Si", "Si", "Si", "Si", "Si", "Si", "N", "N", "N", "N", "N", "N", "N", "N", "N", "N", "Si", "Si", "Si", "Si", "Si", "Si", "Si", "Si", "Si", "N", "N", "N", "N", "N", "N", "N", "N", "N", "N", "N", "N", "N", "N"], "positions": [[1.52, 2.207, 3.197], [1.52, 9.804, 3.197], [8.099, 6.006, 3.197], [3.908, 4.011, 3.197], [10.487, 0.212, 3.197], [-2.672, 7.809, 3.197], [1.152, 5.177, 3.197], [7.731, 1.378, 3.197], [7.731, 8.975, 3.197], [2.193, 3.798, 3.197], [8.772, 0.0, 3.197], [-4.386, 7.597, 3.197], [-0.203, 9.989, 3.197], [6.376, 6.19, 3.197], [-0.203, 2.392, 3.197], [4.609, 2.426, 3.197], [4.609, 10.023, 3.197], [-1.97, 6.225, 3.197], [-4.406, 10.375, 3.197], [2.173, 6.577, 3.197], [8.752, 2.779, 3.197], [5.059, 1.591, 4.649], [5.059, 9.188, 4.649], [-1.52, 5.39, 4.649], [-3.908, 11.183, 4.649], [2.672, 7.384, 4.649], [9.251, 3.586, 4.649], [-1.152, 10.017, 4.649], [5.427, 6.218, 4.649], [-1.152, 2.42, 4.649], [4.386, 0.0, 4.649], [4.386, 7.597, 4.649], [-2.193, 3.798, 4.649], [0.203, 5.205, 4.649], [6.782, 1.406, 4.649], [6.782, 9.003, 4.649], [1.97, 1.372, 4.649], [1.97, 8.969, 4.649], [8.549, 5.171, 4.649], [4.406, 4.818, 4.649], [10.985, 1.02, 4.649], [-2.173, 8.617, 4.649], [4.546, 1.866, 2.36], [4.546, 9.463, 2.36], [-2.033, 5.664, 2.36], [-3.89, 10.602, 2.359], [2.69, 6.803, 2.359], [9.268, 3.005, 2.359], [-0.657, 10.323, 2.36], [5.922, 6.525, 2.36], [-0.657, 2.727, 2.36], [1.971, 1.461, 2.0], [1.971, 9.058, 2.0], [8.55, 5.26, 2.0], [4.328, 4.775, 2.0], [10.907, 0.976, 2.0], [-2.251, 8.573, 2.0], [0.28, 5.159, 2.0], [6.859, 1.361, 2.0], [6.859, 8.958, 2.0], [1.441, 2.179, 6.114], [1.441, 9.777, 6.114], [8.02, 5.979, 6.113], [3.917, 4.001, 6.066], [10.497, 0.203, 6.066], [-2.662, 7.801, 6.066], [1.23, 5.111, 6.068], [7.809, 1.312, 6.068], [7.809, 8.909, 6.067], [2.232, 3.707, 6.085], [8.812, -0.091, 6.085], [-4.347, 7.505, 6.085], [-0.248, 10.093, 6.104], [6.331, 6.295, 6.104], [-0.248, 2.496, 6.104], [4.734, 2.447, 6.146], [4.735, 10.043, 6.146], [-1.845, 6.246, 6.146], [-4.386, 10.367, 6.102], [2.193, 6.569, 6.102], [8.772, 2.771, 6.102], [5.327, 1.724, 7.647], [5.327, 9.32, 7.647], [-1.252, 5.522, 7.647], [-3.886, 11.274, 7.575], [2.693, 7.475, 7.576], [9.272, 3.677, 7.575], [-1.207, 10.127, 7.566], [5.372, 6.329, 7.566], [-1.208, 2.53, 7.566], [4.414, 7.799, 7.794], [0.418, 4.921, 7.626], [6.997, 1.123, 7.626], [6.997, 8.72, 7.626], [1.612, 1.214, 7.514], [1.612, 8.811, 7.514], [8.192, 5.013, 7.513], [4.186, 5.1, 7.317], [10.765, 1.302, 7.317], [-2.393, 8.899, 7.317], [0.411, 0.406, 8.607], [0.411, 8.003, 8.607], [6.99, 4.206, 8.606], [4.402, 4.398, 8.89], [4.401, 11.994, 8.891], [-2.178, 8.196, 8.891], [1.668, 5.195, 8.841], [8.246, 1.398, 8.842], [-4.911, 8.994, 8.841], [9.416, 0.476, 9.496], [-1.064, 6.861, 8.727], [5.915, 5.509, 9.042], [-4.829, 10.684, 8.972], [5.515, 3.063, 8.728], [8.329, 3.088, 8.972], [2.838, 4.274, 9.497], [1.75, 6.886, 8.972], [5.515, 10.659, 8.727], [-2.165, 4.001, 7.793], [-0.664, 1.711, 9.042], [-3.742, 8.073, 9.497], [-0.664, 9.307, 9.041], [-2.165, 11.598, 7.794]], "held_atoms": [0, 1, 2, 3, 4, 5, 6, 7, 8, 9, 10, 11, 12, 13, 14, 15, 16, 17, 18, 19, 20, 21, 22, 23, 24, 25, 26, 27, 28, 29, 30, 31, 32, 33, 34, 35, 36, 37, 38, 39, 40, 41, 42, 43, 44, 45, 46, 47, 48, 49, 50, 51, 52, 53, 54, 55, 56, 57, 58, 59], "kicked_atoms": [106], "direction_of_the_kick": [0.488, 0.59, 0.643], "moves_of_over_0.2_Å_by_the_end_of_the_trial_at_22.33_eV": {"Si 63": [0.03, 0.24, 0.23], "N 75": [0.06, 0.18, 0.17], "Si 81": [0.05, 0.25, 0.18], "Si 85": [0.01, -0.27, 0.18], "Si 86": [0.13, -0.11, -0.13], "Si 88": [0.14, 0.28, 0.09], "N 96": [0.21, -0.02, -0.13], "N 97": [0.05, 0.25, 0.37], "Si 102": [0.35, 0.2, -0.02], "Si 103": [0.66, 0.49, 0.46], "Si 106": [4.76, 2.22, 4.94], "N 111": [0.54, 0.36, -0.02], "N 113": [0.29, 0.31, 0.11], "N 114": [0.23, 0.06, 0.0], "N 115": [3.55, 2.27, 2.7], "N 122": [0.01, 0.15, 0.14]}}, "run_times": ["r²SCAN relaxation in VASP (123 atoms): 305 s on 32 vCPUs (AMD EPYC).", "single point in VASP (r²SCAN), 9 runs (121 to 123 atoms): 78 to 1,098 s each on 32 vCPUs (AMD EPYC, Intel Xeon).", "single points of a free atom or molecule in VASP, in several spin states (r²SCAN), 4 runs (1 to 2 atoms): 33 to 129 s each on 16 vCPUs (AMD EPYC, Intel Xeon).", "a leg of a r²SCAN trajectory in VASP, 13 runs (123 atoms): 2,506 to 4,746 s each on 32 vCPUs (AMD EPYC, Intel Xeon).", "PBEsol relaxation in VASP (123 atoms): 182 s on 32 vCPUs (AMD EPYC).", "a leg of a PBEsol trajectory in VASP, 3 runs (123 atoms): 2,109 to 4,533 s each on 32 vCPUs (AMD EPYC, Intel Xeon).", "single point in VASP (PBEsol) (121 atoms): 268 s on 32 vCPUs (Intel Xeon).", "single points of a free atom or molecule in VASP, in several spin states (PBEsol) (2 atoms): 27 s on 16 vCPUs (AMD EPYC).", "RPBE relaxation in VASP (123 atoms): 287 s on 32 vCPUs (AMD EPYC).", "a leg of a RPBE trajectory in VASP, 8 runs (123 atoms): 199 to 4,560 s each on 32 vCPUs (AMD EPYC, Intel Xeon).", "single point in VASP (RPBE), 2 runs (121 atoms): 349 to 357 s each on 32 vCPUs (AMD EPYC).", "single points of a free atom or molecule in VASP, in several spin states (RPBE), 2 runs (2 atoms): 28 to 30 s each on 16 vCPUs (AMD EPYC).", "single points in VASP (r²SCAN, r²SCAN+rVV10, PBEsol, RPBE), 2 runs (122 to 123 atoms): 122 to 379 s each on 32 vCPUs (AMD EPYC).", "single points of a free atom or molecule in VASP, in several spin states (r²SCAN, r²SCAN+rVV10, PBEsol, RPBE) (1 atoms): 51 s on 16 vCPUs (AMD EPYC).", "r²SCAN single point in VASP, with Bader's charges by critic2 (123 atoms): 148 s on 32 vCPUs (AMD EPYC).", "single points in VASP (r²SCAN, HSE06), 2 runs (122 to 123 atoms): 410 to 1,046 s each on 32 vCPUs (AMD EPYC).", "single points of a free atom or molecule in VASP, in several spin states (r²SCAN, HSE06) (1 atoms): 46 s on 16 vCPUs (AMD EPYC)."]}